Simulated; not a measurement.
{"formula": "Cu2SiSe3", "space_group": "Cmc2_1", "property": "Seebeck coefficient against doping and temperature", "of": {"carriers": "holes"}, "method": {"name": "Boltzmann equation at a constant relaxation time, on HSE06's bands with spin–orbit coupling, as our own script fitted them to its levels and r²SCAN's", "program": "The DFT code and BoltzTraP2 26.3.1", "known_error": "In our tests on 16 doped crystals with gaps under 1 eV in r²SCAN, it missed 66 measured coefficients by 20 μV/K in the median, and nine in ten by under 70."}, "notes": ["BoltzTraP2 interpolated the bands from 265 k-points that symmetry leaves distinct, and misses further points near the edges by about 2 meV.", "Each mass is that of one parabolic band with as many holes and the same conductivity or Seebeck coefficient.", "The values without an axis are for grains of all orientations side by side.", "While one sign of carrier conducts, the coefficient depends on how the relaxation time changes with energy, and not on its length. The second set of values has scattering in proportion to the density of states, which in doped crystals missed measurements by more, nearly always falling short, and sometimes had the wrong sign.", "The highest power factor is sought among the dopings of 10¹⁷ to 10²¹ per cm³ that give the coefficient the carriers' own sign, and leave the Fermi level within 0.5 eV of the gap.", "Doping only moves the Fermi level in the static crystal's bands, which is crude at 10²¹ per cm³. Phonon drag and polarons are left out, and whether the crystal can be so doped or so heated isn't calculated.", "The remaining notes are on the crystal's structure and ground state.", "r²SCAN puts Cu's and Ag's filled d levels too high, so such a compound's gap is typically 0.6 to 1.1 eV too narrow, and can close."], "caution": "Some of these results are doubtful; see the notes after them.", "values": {"net_doping_per_cm3": [1e+18, 1e+19, 1e+20, 1e+21], "seebeck_coefficient_microvolt_per_K": {"300 K": [550, 355, 181, 60], "600 K": [663, 466, 274, 112], "900 K": [724, 525, 330, 152]}, "seebeck_coefficient_with_scattering_by_density_of_states_microvolt_per_K": {"300 K": [442, 251, 104, 28], "600 K": [574, 377, 192, 60], "900 K": [644, 446, 254, 93]}, "seebeck_coefficient_by_axis_microvolt_per_K": {"a": {"300 K": [556, 359, 174, 40], "600 K": [646, 448, 254, 88], "900 K": [702, 504, 308, 133]}, "b": {"300 K": [557, 361, 184, 61], "600 K": [666, 468, 276, 113], "900 K": [723, 525, 329, 149]}, "c": {"300 K": [540, 348, 183, 69], "600 K": [672, 475, 284, 122], "900 K": [735, 537, 342, 162]}}, "conductivity_over_relaxation_time_1e18_per_ohm_m_s": {"300 K": [0.037, 0.37, 3.4, 25], "600 K": [0.029, 0.29, 2.8, 23], "900 K": [0.025, 0.25, 2.4, 21]}, "conductivity_over_relaxation_time_by_axis_1e18_per_ohm_m_s": {"a": {"300 K": [0.03, 0.3, 2.8, 16], "600 K": [0.022, 0.22, 2.1, 14], "900 K": [0.017, 0.17, 1.6, 13]}, "b": {"300 K": [0.037, 0.37, 3.4, 26], "600 K": [0.03, 0.3, 2.9, 24], "900 K": [0.025, 0.25, 2.5, 22]}, "c": {"300 K": [0.045, 0.44, 3.9, 32], "600 K": [0.036, 0.36, 3.5, 31], "900 K": [0.032, 0.32, 3.1, 29]}}, "undoped_seebeck_coefficient_microvolt_per_K": {"900 K": -365}, "undoped_seebeck_coefficient_with_scattering_by_density_of_states_microvolt_per_K": {"900 K": -790}, "undoped_seebeck_coefficient_by_axis_microvolt_per_K": {"a": {"900 K": -465}, "b": {"900 K": -213}, "c": {"900 K": -404}}, "undoped_conductivity_over_relaxation_time_1e18_per_ohm_m_s": {"900 K": 0.00026}, "undoped_conductivity_over_relaxation_time_by_axis_1e18_per_ohm_m_s": {"a": {"900 K": 0.0002}, "b": {"900 K": 0.00023}, "c": {"900 K": 0.00035}}, "undoped_carriers_of_each_sign_per_cm3": {"900 K": 3500000000000000.0}, "fermi_level_below_the_valence_band_top_eV": {"300 K": [-0.09, -0.03, 0.04, 0.18], "600 K": [-0.26, -0.14, -0.02, 0.16], "900 K": [-0.45, -0.28, -0.09, 0.13]}, "conductivity_mass_in_electron_masses": {"300 K": [0.75, 0.77, 0.83, 1.1], "600 K": [0.96, 0.96, 1.0, 1.2], "900 K": [1.1, 1.1, 1.2, 1.3]}, "seebeck_mass_in_electron_masses": {"300 K": [1.6, 1.6, 1.8, 2.0], "600 K": [1.9, 1.9, 1.9, 2.1], "900 K": [2.0, 2.0, 2.0, 2.1]}, "highest_power_factor_over_relaxation_time_1e10_W_per_m_K2_s": {"300 K": 12, "600 K": 30, "900 K": 48}, "doping_at_that_power_factor_per_cm3": {"300 K": 2e+20, "600 K": 5e+20, "900 K": 9e+20}, "seebeck_coefficient_at_that_power_factor_microvolt_per_K": {"300 K": 129, "600 K": 150, "900 K": 160}, "gap_of_these_bands_eV": 1.68}, "structure": {"cell": {"a": 11.557, "b": 6.717, "c": 6.399}, "sites": [["Cu", "8b", 0.1627, 0.1639, 0], ["Si", "4a", 0, 0.3303, 0.4717], ["Se", "4a", 0, 0.3391, 0.8485], ["Se", "8b", 0.1639, 0.1739, 0.3731]], "relaxed_in": "r²SCAN", "starting_structure": "a calculated one from the Open Quantum Materials Database"}, "ground_state": {"method": "r²SCAN", "program": "dft", "energy_above_hull_meV_per_atom": 24, "magnetic_order": "none"}, "notes_on_the_results": {"notes": ["The bands are r²SCAN's, corrected by a fit to HSE06's own levels at 38 k-points. Near the edges the fit misses a point that is left out of it by about 6 meV, on average.", "The bands have a gap of 1.68 eV, against a gap of 0.91 eV in r²SCAN with spin–orbit coupling.", "Within 0.3 eV of their top, the valence bands have maxima at Γ (one valley), at a point near k = (1, 0.28, 0) (2 valleys, in one spin–orbit branch, 0.01 eV lower), at a point near k = (1, 0.28, 0) (2 valleys, in one spin–orbit branch, 0.02 eV lower), at Γ (one valley, 0.05 eV lower) and further off at other points. Here k is in the reciprocal axes of the conventional cell. Valleys with a barrier of under 15 meV between them count as one. Where the coupling parts the spins, a valley that is named for a point may lie beside it.", "The undoped values hang on the gap, and the coefficient above all on the assumption that electrons and holes have the same relaxation time. At 900 K they hold only for a perfect crystal, since a real one's defects can outnumber so few carriers. At 900 K the coefficient can be tens of μV/K off, since the sums count no state over 18 kT from the Fermi level. At 300 and 600 K the gap is too wide for the sums to give them."]}, "run_times": {"this_property": ["r²SCAN+SOC single point with band energies, 8 runs (12 atoms, 96 k-points): from 28 s (bands at 13 k-points) to 48 s (bands at 56 k-points) on 16 vCPUs (AMD EPYC), summing to 5.2 min.", "Gaussian-process model of a hybrid's correction to the bands, 3 runs: 1 to 2 s each on 4 vCPUs (Intel Xeon), summing to 5 s.", "HSE06+SOC single point with band energies, 5 runs (12 atoms, 3×3×3 k-mesh, bands at 6 k-points, light settings): 70 s to 1.8 min each on 32 vCPUs (AMD EPYC), summing to 7.3 min.", "BoltzTraP2, band interpolation and Boltzmann transport (12 atoms, 14 bands, 265 irreducible k-points): 10 s on 4 vCPUs (Intel Xeon).", "BoltzTraP2, band interpolation and search for valleys (12 atoms, 14 bands, 265 irreducible k-points): 9 s on 4 vCPUs (Intel Xeon).", "Together these used 5.3 vCPU-hours."]}}